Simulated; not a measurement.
{"formula": "Bi4AuTe7", "space_group": "P-3m1", "property": "optical response and colour of a metal", "method": {"name": "r²SCAN+rVV10", "program": "dft", "known_error": "In our tests on 21 metals, its reflectance near 633 nm missed the measured one by 4 percentage points in the median, but by 19 to 28 in copper, TiN and AuAl₂, and in an earlier test by 38 in VN."}, "notes": ["The spectrum is that of independent particles, without local fields or spin–orbit coupling. The free electrons' damping isn't calculated, but taken as 0.1 eV. The transitions between bands are smeared by 0.1 eV, and their lifetimes, which would smooth peaks and dips, are left out.", "A reflectance is a flat surface's at normal incidence, and the colour is that of its mirror reflection in daylight. They and ε are means over polarisations. The film is free-standing and has that mean ε, and the sunlight is AM1.5G. The sphere is far smaller than the wavelength, and a value for a range is a mean over photon energy.", "Local fields would change ε most for light polarised perpendicular to its layers.", "The lowest plasmon is taken as the first energy at which ε₁ rises through zero with an ε₂ under 2, or under 5 if that zero is sharp. The strongest peak of energy loss can lie far higher. Over 8 eV ε₁ often grazes zero, so the plasmon can be many eV wide, and another zero could have counted. Its energy hasn't been tested against measurement."], "values": {"unscreened_plasma_energy_of_free_electrons_eV": 1.62, "least_unscreened_plasma_energy_over_polarisations_eV": 0.99, "polarisation_of_plasmon_and_onset": "across c", "lowest_plasmon_eV": 16.46, "interband_onset_eV": null, "reflectance_percent": {"450 nm": 71, "550 nm": 67, "633 nm": 65, "650 nm": 65}, "permittivity_at_633_nm": {"ε1": 9.8, "ε2": 50}, "interband_ε2": {"0.5 eV": 20, "0.75 eV": 25, "1 eV": 17, "1.25 eV": 19, "1.5 eV": 28, "2 eV": 49, "3 eV": 20, "5 eV": 2.7}, "colour_CIELAB": {"L*": 85, "a*": 0, "b*": -4, "C*": 4}, "sunlight_absorbed_by_an_opaque_piece_percent": 38, "daylight_through_a_10_nm_film_percent": 8, "width_of_hyperbolic_range_eV": 0.0, "absorption_of_a_small_sphere_in_water_um2_per_um3": {"400 to 700 nm": 6.7, "700 to 1350 nm": 1.8}, "mean_interband_ε2_from_800_to_2500_nm": 22}, "structure": {"cell": {"a": 4.348, "c": 23.985}, "sites": [["Bi", "2d", "1/3", "2/3", 0.146], ["Bi", "2d", "1/3", "2/3", 0.414], ["Au", "1a", 0, 0, 0], ["Te", "1b", 0, 0, 0.5], ["Te", "2c", 0, 0, 0.2193], ["Te", "2d", "1/3", "2/3", 0.6586], ["Te", "2d", "1/3", "2/3", 0.9377]], "relaxed_in": "r²SCAN+rVV10", "starting_structure": "a calculated one from the Alexandria database"}, "ground_state": {"method": "r²SCAN+rVV10", "program": "dft", "energy_above_hull_meV_per_atom": 55, "magnetic_order": "none"}, "notes_on_the_results": {"notes": ["The free electrons' plasma energy is 1.62 eV (1.9 across c and 1.0 along c). The plasmon is given for light polarised across c, where the crystal conducts best. That polarisation's ε₁ first rises through zero at 0.33 eV, but with an ε₂ of 36 that is too damped to count as a plasmon. The lowest zero that is sharp, or has little loss, is the plasmon at 16.46 eV. By axis, the lowest plasmons are: none under 8 eV (a zero at 0.33 eV is too damped) across c and 6.27 eV along c.", "Up to 8 eV, the mean ε₂ of the transitions between bands has local peaks of 31 at 0.6 eV, 54 at 1.8 eV and 4.9 at 7.5 eV. For light polarised across c, the ε₂ of the transitions between bands is already over 1 at 0.3 eV, the lowest energy that is looked at, so no onset is given. A clear window, in which it stays under 1 just above the plasmon, is looked for only where the plasmon lies under 5 eV.", "The absorption of a small sphere of it in water has no strong, clear peak between 0.5 and 5 eV, but rises to 203 μm² per μm³ by 5 eV. The sphere's plasmon needs ε₁ near −3.5 and a small ε₂.", "From 7.11 eV to 7.65 eV, ε₁ is negative for one polarisation and positive for another. But to count as hyperbolic it has to be larger in size than ε₂ in both, and no such range is 0.05 eV wide. Within that stretch it comes nearest at 7.44 eV, where ε is −1.4 + 5.0i across c and 1.4 + 4.9i along c.", "The remaining notes are on the crystal's structure and ground state.", "The ground state's Fermi level lies about 0.1 eV below a gap of about 0.6 eV, with 1 hole between them for every 12 atoms."]}, "run_times": {"this_property": ["r²SCAN+rVV10 single point with independent-particle optics (12 atoms, 200 k-points, 201 bands, k·p interpolation between the k-points): 46 s on 16 vCPUs (Intel Xeon)."]}}